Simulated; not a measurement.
{"formula": "Zr5Ga2Sb2", "space_group": "Cmce", "property": "electric field gradients and quadrupole couplings", "method": {"name": "r²SCAN", "program": "dft", "known_error": "In our tests on 74 crystals, 83 quadrupole couplings of various elements lay typically 10% from the measured ones, and within 25% four times in five, though small ones can be far off."}, "notes": ["The gradients are for atoms at rest. Vzz is the tensor's principal value of largest size. A coupling is the size of eQVzz/h, for the isotope's tabulated quadrupole moment Q (Stone, IAEA, INDC(NDS)-0833, 2021). A site's number counts its element's sites in the structure's order.", "Spin–orbit coupling is left out, which can move the gradients at and beside Sb. In our tests it moved some heavy elements' by next to nothing, and Bi's in Bi₂Se₃ by over half."], "caution": "Some of these results are doubtful; see the notes after them.", "structure": {"cell": {"a": 14.273, "b": 7.424, "c": 7.357}, "sites": [["Zr", "4a", 0, 0, 0], ["Zr", "16g", 0.1271, 0.1679, 0.33], ["Ga", "8f", 0, 0.1275, 0.6263], ["Sb", "8d", 0.207, 0, 0]], "relaxed_in": "r²SCAN", "starting_structure": "a calculated one from the Alexandria database"}, "values": {"sites": {"Zr1": {"Vzz_1e21_V_per_m2": 7.09, "asymmetry": 0.33, "isotope": "91Zr", "quadrupole_coupling_size_MHz": 30.2, "highest_NQR_line_MHz": 8.87}, "Zr2": {"Vzz_1e21_V_per_m2": -2.08, "asymmetry": 0.96, "isotope": "91Zr", "quadrupole_coupling_size_MHz": 8.83, "highest_NQR_line_MHz": 2.35}, "Ga": {"Vzz_1e21_V_per_m2": 3.55, "asymmetry": 0.03, "isotope": "69Ga", "quadrupole_coupling_size_MHz": 14.7, "highest_NQR_line_MHz": 7.33}, "Sb": {"Vzz_1e21_V_per_m2": 6.6, "asymmetry": 0.68, "Vzz_axis": "at 73° to its shortest bond (to Zr)", "isotope": "121Sb", "quadrupole_coupling_size_MHz": 86.7, "highest_NQR_line_MHz": 24.2}}}, "ground_state": {"method": "r²SCAN", "program": "dft", "energy_above_hull_meV_per_atom": 26, "magnetic_order": "none"}, "notes_on_the_results": {"notes": ["By Löwdin's projections, Sb's p orbital along the axis of Vzz holds 1.23 electrons, and the two across it 1.26 each on average. These counts move charge from anions to cations, so they compare only between sites with like neighbours, and to about 0.03 electron. In our tests an imbalance of under 0.2 electron followed the gradient poorly.", "At Zr1, Zr2 and Ga, a coarser mesh of k-points may change the gradient by up to a quarter, or by 0.04 × 10²¹ V/m² where it is small.", "Where the asymmetry is near 1, Vzz's sign and axis say little."]}, "run_times": {"this_property": ["r²SCAN single point with electric field gradients, 2 runs (18 atoms): 20 s (256 k-points) and 29 s (560 k-points) on 16 vCPUs (AMD EPYC).", "r²SCAN single point (18 atoms, 256 k-points): 32 s on 16 vCPUs (AMD EPYC).", "Together these used 22 vCPU-minutes."]}}